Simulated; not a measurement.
{"material": "amorphous Hf₈₀Lu₂₀ oxynitride with 50% N", "nominal_atomic_percent": {"Hf": 31.75, "Lu": 7.94, "N": 30.16, "O": 30.16}, "how_its_cells_were_made": "The learned potential PET-MAD-S 1.6 cooled 6 melts of about 99 atoms (starting temperature 4200 to 4500 K) at 99 to 830 K/ps, with its pressure corrected to DFT's, to 45% of their starting temperature, and then to 300 K in a few ps. VASP, in r²SCAN+rVV10 without spin, then relaxed each glass's atoms and volume at 0 K. Springs kept the hot anions from pairing. So fast a quench leaves more disorder than a real glass has, and the composition may really crystallise or unmix.", "cell": "Number 2 of 6. One cell's values scatter about the glass's.", "atoms_in_the_cell": {"Hf": 31, "Lu": 8, "N": 30, "O": 29}, "structure": {"method": "A learned potential's quench, last relaxed in r²SCAN+rVV10 by our DFT code.", "cubic_cell_side_angstrom": 11.03, "positions_angstrom": {"Hf": [[7.63, 5.72, 5.7], [1.86, 8.24, 7.07], [6.76, 7.85, 8.34], [7.58, 2.83, 6.45], [7.86, 5.92, 2.63], [7.06, 5.49, 10.66], [3.95, 3.89, 10.95], [5.45, 8.43, 2.37], [1.97, 5.92, 1.29], [2.7, 2.47, 2.7], [8.45, 10.97, 6.97], [4.21, 7.64, 10.28], [5.43, 4.92, 7.98], [2.73, 4.75, 5.69], [2.02, 1.18, 10.63], [7.57, 2.56, 1.61], [1.77, 5.37, 8.71], [9.53, 0.39, 9.88], [5.04, 7.66, 5.19], [9.75, 7.95, 7.77], [2.27, 8.87, 2.23], [8.91, 9.06, 1.57], [5.3, 0.5, 1.5], [10.6, 3.44, 10.98], [6.43, 1.97, 9.37], [10.97, 9.95, 4.9], [9.94, 6.56, 10.78], [4.11, 10.14, 8.16], [3.53, 2.19, 7.76], [0.94, 8.88, 10.11], [9.35, 4.78, 8.17]], "Lu": [[5.33, 1.84, 4.86], [3.33, 10.36, 4.79], [5.09, 4.81, 3.33], [0.67, 0.52, 7.65], [10.97, 6.34, 5.05], [10.99, 0.64, 2.02], [0.12, 2.59, 5.36], [7.5, 10.68, 3.92]], "N": [[9.48, 6.16, 6.69], [5.41, 9.1, 9.24], [6.06, 6.68, 6.71], [5.74, 3.88, 9.93], [10.22, 0.47, 5.98], [6.7, 1.37, 0.24], [8.08, 9.0, 7.19], [1.79, 6.27, 6.74], [0.09, 1.56, 9.88], [7.44, 4.52, 7.64], [8.26, 7.05, 1.05], [6.76, 3.93, 4.91], [6.76, 4.49, 1.64], [2.69, 8.76, 8.92], [3.01, 5.64, 10.35], [8.48, 6.89, 9.26], [0.35, 7.13, 9.13], [6.39, 6.78, 3.71], [3.29, 4.37, 1.9], [11.0, 8.32, 6.05], [8.87, 4.42, 10.38], [7.21, 0.88, 5.72], [10.53, 9.95, 8.85], [9.54, 9.83, 3.33], [0.23, 5.21, 0.71], [3.45, 4.31, 7.56], [3.73, 8.47, 3.54], [6.54, 1.42, 2.94], [5.63, 6.41, 9.41], [8.2, 1.26, 8.51]], "O": [[5.08, 7.05, 1.01], [3.85, 8.84, 6.45], [0.97, 4.45, 4.77], [9.55, 3.32, 6.59], [4.12, 0.65, 6.37], [4.27, 9.75, 1.24], [6.94, 9.78, 1.89], [2.33, 7.86, 0.44], [1.69, 10.24, 6.2], [10.6, 8.32, 0.58], [1.34, 7.16, 2.82], [1.0, 1.8, 3.59], [3.76, 1.78, 0.89], [3.97, 5.97, 4.76], [1.4, 10.21, 3.45], [2.81, 2.86, 9.68], [1.43, 10.5, 0.62], [4.83, 0.91, 9.02], [5.88, 9.44, 4.43], [1.7, 2.26, 6.73], [1.24, 2.32, 1.12], [0.21, 4.18, 8.97], [5.56, 2.72, 7.31], [9.58, 2.36, 1.51], [9.14, 5.75, 4.09], [9.4, 10.77, 0.7], [2.49, 0.42, 8.76], [3.74, 3.3, 4.39], [3.92, 0.86, 3.32]]}}, "density": {"method": "The volume that VASP's r²SCAN+rVV10 gave after the learned potential's quench.", "known_error": "It was 4% from the measured density (root mean square) in 45 oxide glasses and dense films.", "g_per_cm3": 9.67}, "thermal_conductivity": {"method": "Calculated by the harmonic theory of Allen and Feldman, in r²SCAN+rVV10 without spin, by our plane-wave PAW DFT code. That relaxed the cell's atoms again at its volume, to 0.003 eV/Å, and found its force constants by perturbation theory, at 500 eV and Γ. They were interpolated to 4×4×4 wavevectors, with the long-ranged forces of the Born charges. A mode's diffusivity sums its couplings to the others by the heat flux, and we gave that sum's delta function a Gaussian's standard deviation of 1.1 meV, which is four spacings of the lower half of the modes. The modes have Bose–Einstein statistics, and the structure is frozen at every temperature. Anharmonicity, the long free paths of sound waves, any electrons' heat and a film's interfaces are left out.", "known_error": "It usually reads low, and it failed its check on films. For about 55 bulk oxide glasses at room temperature, it gave a median 0.8 of the measured value, and 0.65 to 1.1 for eight in ten. About a quarter of those were measured as diffusivities, which we multiplied by our own heat capacities. For 19 oxide and nitride films the median was 0.8 too, but that range was 0.5 to 1.6, and it predicted the changes between one laboratory's films no better than assuming none. In–Zn and In–Ga–Zn oxides read 0.45 to 0.75, and no oxide of Hf or Zr could be checked. Other temperatures are nearly unchecked, and the cold values can be much lower still, as Si₃N₄'s was at 100 K.", "at_300_k_w_per_m_k": 0.725, "along_x_y_and_z_at_300_k_w_per_m_k": [0.727, 0.717, 0.73], "by_temperature_w_per_m_k": {"100 K": 0.383, "150 K": 0.506, "200 K": 0.602, "250 K": 0.673, "300 K": 0.725, "400 K": 0.79, "500 K": 0.827, "600 K": 0.849}}, "dielectric_response": {"method": "Perturbation theory in r²SCAN+rVV10 by our DFT code, on a shifted 2×2×2 mesh, with the ions' part from the harmonic modes at Γ. One soft mode can dominate that part in a cell.", "known_error": "These weren't themselves checked against measurements. In 356 oxide cells both constants were a median 2% above those of a method in VASP, whose static constant erred by about 25% against measured oxides. That one was 1.6 to 1.8 times too high for five of nine films with much La or Zr, and only 0.4 to 0.6 of the four highest measured constants, those of Nb₂O₅, SrTa₂O₆, LaLuO₃ and a bismuth borate.", "electronic_dielectric_constant": 5.64, "static_dielectric_constant": 20.6, "mean_born_charges_e": {"Hf": 4.61, "Lu": 3.8, "N": -3.21, "O": -2.65}}, "notes_on_the_results": {"remarks": ["3 of the 6 melts showed Bragg peaks at first, and ended amorphous only when cooled again, faster."]}, "run_times": ["r²SCAN+rVV10 relaxation, perturbation theory with a field and Allen–Feldman sums in our DFT code (98 atoms): 1,103 s on 16 vCPUs (AMD EPYC)."]}